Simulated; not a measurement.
{"title": "The residual resistivity of NiAl (CsCl type) with Ar on sites of Al, 2.8 for each 100 of all its sites, which is 6% of its Al sites", "composition, at.%": {"Ni": 50.0, "Al": 47.2, "Ar": 2.8}, "the perfect crystal": "NiAl (CsCl type), Pm-3m (221)", "series": ["The residual resistivity of NiAl (CsCl type) with Ar on sites of Al", "The residual resistivity of NiAl (CsCl type) with defects, about 3 for each 100 of all the crystal's sites", "The residual resistivity of aluminides with Ar on sites of Al, about 3 for each 100 of all the crystal's sites"], "method": "The Kubo–Greenwood formula, summed by our own script on the levels and velocities of plane-wave PAW DFT in VASP 6.6.1, in r²SCAN, PBEsol and LDA, all on structures that PBEsol relaxed at 400 eV on 2×2×2 k-points. Each method has one self-consistent run on each cell, on 8 other inequivalent k-points, at 400 eV, with a Gaussian smearing of 0.1 eV and the PBE PAW datasets Al, Ar and Ni. These cells have no spin, since PBEsol, begun with parallel moments, had kept none over 0.15 μB by the end of its relaxation, though its iterations can lose weak ones. A periodic cell conducts perfectly by itself, so each one's conductivity, as a mean over directions, was summed with an added scattering rate η of 0.1 to 0.5 eV (a Lorentzian's half width), and fitted to 1/(ρ + aη) + cη. The result is the cells' mean ρ, and the extrapolation is our own. The atoms are at rest, so it leaves out phonons, as well as grain boundaries, surfaces, spin–orbit coupling and localisation beyond the cell.", "structures found by": "Three supercells of different shapes each had 106 Ni and 106 Al sites. In each, 6 random Al atoms were replaced by Ar. Each cell was shaken and relaxed on the learned potential PET-MAD, and PBEsol then relaxed its atoms and its cell. The disorder is frozen in, and wasn't annealed. We didn't calculate whether the crystal would hold so much, or would hold it in this form, so a real film may instead have other defects, clusters or a second phase.", "our tests": "We compared about 680 of our results with about 3 defects for each 100 sites, in PBEsol, with the dilute limit by another method and program, which they needn't match exactly. In hosts with ample carriers, about 530 defects with no spin gave a median of 0.99 times that limit, with four fifths between 0.78 and 1.22 times, and all between 0.3 and 2.5. Another 70 weak scatterers, whose limit is under 5 µΩ·cm, gave 0.8 to 2.3 times, and 34 that were run with spin 0.2 to 1.9. In semimetals and other hosts with few carriers, 46 gave 0.1 to 3.3 times. That leaves out the cases that we call unresolved and ten whose guests lay in another place, and no larger amount was compared. The functionals share these errors, so their spread is no bound on them.", "lab check": "This method narrowly passed its lab check on crystals. r²SCAN (or PBEsol, for three with moments) was off by a factor of 1.32 on average, where our limit for passing is 1.35, against the measured residual resistivities of 21 crystals with 2 to 26% of vacancies or solutes. It gave 0.6 to 1.3 times the measured value, but 3.5 times for one nitride whose perfect crystal is unstable. It put in the right order all ten pairs that differ only in amount, and whose measured values differ by over 20%. None had interstitials or exchanged atoms, and none was of NiAl, TiN, Ru, Mo, Rh or Ir.", "doubts": ["Some of these results are doubtful; see the notes after them."], "results": {"r²SCAN": {"the residual resistivity, in µΩ·cm": 31.6, "the same from each cell alone, µΩ·cm": [30.6, 30.2, 34.0], "the same from η of 0.2 to 0.6 eV, µΩ·cm": 32.7, "the same for the perfect crystal, which should give zero, µΩ·cm": 0.3, "states at the Fermi level, per eV and atom": 0.41, "the perfect crystal's states there": 0.38}, "PBEsol": {"the residual resistivity, in µΩ·cm": 31.0, "the same from each cell alone, µΩ·cm": [29.8, 30.0, 33.2], "the same from η of 0.2 to 0.6 eV, µΩ·cm": 32.1, "the same for the perfect crystal, which should give zero, µΩ·cm": 0.3, "states at the Fermi level, per eV and atom": 0.42, "the perfect crystal's states there": 0.39}, "LDA": {"the residual resistivity, in µΩ·cm": 30.5, "the same from each cell alone, µΩ·cm": [29.2, 29.5, 32.7], "the same from η of 0.2 to 0.6 eV, µΩ·cm": 31.6, "the same for the perfect crystal, which should give zero, µΩ·cm": 0.3, "states at the Fermi level, per eV and atom": 0.41, "the perfect crystal's states there": 0.39}}, "the methods' range, as % of their mean": 4, "the resistivity over the number of defects for each 100 of all the sites, µΩ·cm": {"r²SCAN": 11, "PBEsol": 11, "LDA": 11}, "each element's rough share of the states at the Fermi level within the atoms' spheres, in r²SCAN, %": {"Ni": 91, "Al": 8, "Ar": 1}, "the relaxed cells, in PBEsol": {"density, g/cm³": 5.95, "the perfect crystal's density, g/cm³": 6.1, "swelling over the perfect crystal with as many sites, % by volume (unsure by 0.5 points or more)": 3.3, "the largest principal strain of any cell against the perfect crystal, at equal volumes, % (unsure by up to 2 points)": 0.8, "rms move of the atoms from their sites, Å": 0.14, "shortest and typical distance from an atom of the first element to the nearest of the second, Å": {"Ar–Ar": [2.63, 4.02], "Ar–Al": [2.6, 2.86], "Ar–Ni": [2.27, 2.54], "Al–Al": [2.66, 2.82], "Al–Ni": [2.23, 2.43], "Ni–Ni": [2.46, 2.76]}}, "the first cell": {"vectors, Å": [[-0.018, -11.533, 5.773], [2.912, -5.765, -11.551], [14.475, 2.893, 2.862]], "atoms, Å": [["Al", 4.15, -10.22, -7.39], ["Al", 4.33, -15.81, -4.34], ["Al", 4.31, -12.94, -4.33], ["Al", 4.32, -12.98, -1.42], ["Al", 4.25, -10.16, -4.23], ["Al", 4.26, -10.16, -1.33], ["Al", 4.3, -10.11, 1.47], ["Al", 4.26, -10.05, 4.33], ["Al", 4.07, -7.24, -4.11], ["Al", 4.26, -7.19, -1.32], ["Al", 4.29, -7.19, 1.42], ["Al", 4.32, -7.16, 4.29], ["Al", 4.32, -4.23, -7.29], ["Al", 4.34, -4.29, -4.26], ["Al", 4.31, -4.29, -1.36], ["Al", 4.35, -4.37, 1.39], ["Al", 7.31, -10.14, -7.32], ["Al", 4.28, -13.01, 1.47], ["Al", 4.34, -1.42, -1.39], ["Al", 4.31, -1.47, 1.4], ["Al", 7.25, -15.75, -4.43], ["Al", 7.18, -12.82, -4.38], ["Al", 7.24, -12.94, -1.44], ["Al", 7.22, -10.11, -1.38], ["Al", 7.24, -10.1, 1.4], ["Al", 7.54, -7.18, -7.46], ["Al", 7.23, -7.23, -1.46], ["Al", 7.26, -7.24, 1.4], ["Al", 7.29, -7.18, 4.25], ["Al", 10.16, -12.92, -4.37], ["Al", 7.27, -4.23, -7.29], ["Al", 7.29, -4.26, -4.27], ["Al", 7.26, -4.35, -1.46], ["Al", 7.3, -4.35, 1.37], ["Al", 7.33, -4.37, 4.21], ["Al", 7.21, -12.95, 1.5], ["Al", 7.27, -1.49, -1.45], ["Al", 7.27, -1.43, 1.38], ["Al", 10.27, -7.2, -7.35], ["Al", 7.27, -10.02, 7.14], ["Al", 10.17, -12.92, -1.44], ["Al", 10.22, -10.09, -4.38], ["Al", 10.19, -10.12, -1.41], ["Al", 10.16, -10.1, 1.42], ["Al", 10.19, -10.08, 4.31], ["Al", 10.13, -7.23, -4.36], ["Al", 10.2, -7.18, -1.44], ["Al", 10.19, -7.2, 1.37], ["Al", 10.15, -7.2, 4.28], ["Al", 13.1, -12.89, -4.36], ["Al", 10.16, -4.34, -4.31], ["Al", 10.17, -4.34, -1.47], ["Al", 10.17, -4.35, 1.38], ["Al", 10.14, -4.33, 4.27], ["Al", 10.2, -1.48, -4.36], ["Al", 10.19, -1.46, -1.47], ["Al", 10.22, -1.5, 1.39], ["Al", 13.06, -7.21, -7.27], ["Al", 10.16, 1.48, 1.41], ["Al", 13.06, -12.95, -1.45], ["Al", 13.05, -10.08, -4.36], ["Al", 13.04, -10.09, -1.46], ["Al", 13.01, -10.06, 1.42], ["Al", 13.01, -10.07, 4.33], ["Al", 13.06, -7.25, -4.35], ["Al", 13.05, -7.22, -1.46], ["Al", 13.02, -7.22, 1.42], ["Al", 13.01, -7.22, 4.32], ["Al", 13.01, -7.17, 7.21], ["Al", 13.11, -4.31, -7.25], ["Al", 13.04, -4.36, -4.38], ["Al", 13.05, -4.35, -1.47], ["Al", 13.0, -4.37, 1.45], ["Al", 12.98, -4.36, 4.28], ["Al", 15.9, -10.09, -4.36], ["Al", 13.09, -1.42, -4.31], ["Al", 12.99, -1.44, -1.45], ["Al", 13.02, -1.45, 1.43], ["Al", 12.97, -1.45, 4.27], ["Al", 12.99, 1.51, 1.47], ["Al", 15.92, -4.28, -7.24], ["Al", 15.91, -12.94, -1.46], ["Al", 15.9, -10.08, -1.46], ["Al", 15.89, -10.1, 1.45], ["Al", 1.4, -12.93, 1.5], ["Al", 15.89, -7.22, -4.37], ["Al", 15.88, -7.24, -1.43], ["Al", 1.39, -10.14, -1.38], ["Al", 1.41, -10.11, 1.49], ["Al", 1.41, -10.07, 4.34], ["Al", 15.98, -4.34, -4.36], ["Al", 15.88, -4.39, -1.45], ["Al", 1.4, -7.24, -1.39], ["Al", 1.39, -7.23, 1.44], ["Al", 4.27, -13.0, -7.27], ["Al", 15.94, -1.43, -4.38], ["Al", 1.38, -4.3, -1.35], ["Al", 1.38, -4.32, 1.43], ["Al", 1.42, -1.41, -1.39], ["Al", 4.34, -7.19, -10.08], ["Ar", 4.77, -7.22, -6.99], ["Ar", 7.32, -9.75, -4.3], ["Ar", 7.24, -10.09, 4.3], ["Ar", 6.78, -7.2, -4.66], ["Ar", 10.21, -4.25, -7.29], ["Ar", 1.39, -4.31, -4.28], ["Ni", 14.35, -2.93, 5.66], ["Ni", 17.36, -14.37, -2.89], ["Ni", 2.87, -14.39, -5.76], ["Ni", 2.86, -14.37, -2.9], ["Ni", 2.84, -11.56, -5.77], ["Ni", 2.83, -11.58, -2.84], ["Ni", 2.84, -11.57, 0.06], ["Ni", 2.86, -11.54, 2.93], ["Ni", 2.78, -8.69, -8.77], ["Ni", 2.82, -8.77, -5.69], ["Ni", 2.79, -8.74, -2.76], ["Ni", 2.82, -8.69, 0.05], ["Ni", 2.86, -8.63, 2.87], ["Ni", 2.86, -5.71, -8.71], ["Ni", 2.94, -5.78, -5.79], ["Ni", 2.88, -5.77, -2.68], ["Ni", 2.81, -5.75, 0.04], ["Ni", 2.85, -5.78, 2.83], ["Ni", 2.96, -2.81, -5.84], ["Ni", 2.94, -2.79, -2.73], ["Ni", 2.85, -2.88, 0.03], ["Ni", 2.88, 0.03, 0.01], ["Ni", 5.75, -14.32, -5.8], ["Ni", 5.79, -14.34, -2.94], ["Ni", 5.65, -11.58, -5.91], ["Ni", 5.68, -11.58, -2.76], ["Ni", 5.75, -11.58, 0.05], ["Ni", 5.65, -11.63, 2.83], ["Ni", 5.9, -8.79, -8.77], ["Ni", 5.5, -9.13, -5.99], ["Ni", 5.5, -8.69, -2.61], ["Ni", 5.75, -8.66, 0.04], ["Ni", 5.68, -8.55, 2.77], ["Ni", 5.69, -8.46, 5.81], ["Ni", 5.93, -5.6, -8.8], ["Ni", 5.8, -5.34, -5.82], ["Ni", 5.65, -5.69, -2.72], ["Ni", 5.82, -5.78, 0.01], ["Ni", 5.82, -5.8, 2.8], ["Ni", 5.81, -2.83, -5.76], ["Ni", 5.76, -2.88, -2.82], ["Ni", 5.82, -2.89, 0.0], ["Ni", 5.86, -2.97, 2.75], ["Ni", 5.7, -0.06, 0.05], ["Ni", 8.58, -14.24, -3.03], ["Ni", 8.82, -11.56, -5.92], ["Ni", 8.79, -11.56, -2.81], ["Ni", 8.7, -11.55, 0.02], ["Ni", 8.83, -11.63, 2.79], ["Ni", 8.96, -8.64, -6.08], ["Ni", 8.9, -8.65, -2.69], ["Ni", 8.73, -8.67, -0.02], ["Ni", 8.82, -8.56, 2.75], ["Ni", 8.81, -8.51, 5.83], ["Ni", 8.67, -5.71, -8.9], ["Ni", 8.72, -5.77, -5.8], ["Ni", 8.75, -5.76, -2.86], ["Ni", 8.71, -5.78, -0.04], ["Ni", 8.74, -5.79, 2.79], ["Ni", 8.61, -2.77, -5.68], ["Ni", 8.74, -2.87, -2.88], ["Ni", 8.73, -2.9, -0.04], ["Ni", 8.74, -2.9, 2.79], ["Ni", 8.85, -0.1, 0.04], ["Ni", 11.72, -14.26, -3.01], ["Ni", 11.64, -11.52, -5.82], ["Ni", 11.62, -11.52, -2.9], ["Ni", 11.63, -11.54, 0.0], ["Ni", 11.6, -11.53, 2.86], ["Ni", 11.64, -8.66, -5.83], ["Ni", 11.6, -8.66, -2.89], ["Ni", 11.61, -8.66, -0.03], ["Ni", 11.59, -8.64, 2.86], ["Ni", 11.57, -8.61, 5.76], ["Ni", 11.75, -5.85, -8.83], ["Ni", 11.7, -5.87, -5.72], ["Ni", 11.62, -5.79, -2.92], ["Ni", 11.62, -5.77, -0.04], ["Ni", 11.58, -5.79, 2.86], ["Ni", 11.57, -5.76, 5.73], ["Ni", 11.74, -2.78, -5.7], ["Ni", 11.63, -2.91, -2.91], ["Ni", 11.63, -2.93, -0.04], ["Ni", 11.58, -2.91, 2.85], ["Ni", 11.6, 0.02, 0.0], ["Ni", 11.58, 0.02, 2.85], ["Ni", 14.47, -14.36, -2.9], ["Ni", 14.48, -11.51, -2.89], ["Ni", 14.46, -11.51, 0.0], ["Ni", 14.36, -11.42, 2.81], ["Ni", 14.47, -8.67, -5.83], ["Ni", 14.48, -8.65, -2.91], ["Ni", 14.46, -8.66, 0.0], ["Ni", 14.44, -8.66, 2.89], ["Ni", 14.43, -8.62, 5.79], ["Ni", 14.49, -5.77, -5.81], ["Ni", 14.48, -5.78, -2.93], ["Ni", 14.47, -5.79, 0.02], ["Ni", 14.45, -5.81, 2.89], ["Ni", 14.42, -5.77, 5.74], ["Ni", 14.49, -2.87, -5.78], ["Ni", 14.42, -3.01, -3.0], ["Ni", 14.38, -3.0, 0.1], ["Ni", 14.42, -2.9, 2.88], ["Ni", 14.35, 0.13, 0.12], ["Ni", 14.41, 0.05, 2.88]]}, "notes_on_the_results": {"doubts": ["In the relaxation up to 3 of a cell's atoms on sites moved by over 0.6 Å, so many of its defects may have changed their form, and the name says only how they began."]}, "run_times": ["relaxations with the learned potential PET-MAD, and not DFT, 4 runs (212 atoms): 32 to 70 s each on 4 vCPUs (AMD EPYC).", "PBEsol test for moments, in VASP, 4 runs (212 atoms): 1,214 to 2,640 s each on 32 vCPUs (AMD EPYC).", "PBEsol relaxation, in VASP, 9 runs (212 atoms): 535 to 7,829 s each on 32 vCPUs (AMD EPYC, Intel Xeon).", "r²SCAN single point with optical matrix elements, in VASP, 6 runs (212 atoms): 2,496 to 4,125 s each on 32 vCPUs (AMD EPYC, Intel Xeon).", "PBEsol single point with optical matrix elements, in VASP, 6 runs (212 atoms): 1,692 to 8,264 s each on 32 vCPUs (AMD EPYC, Intel Xeon).", "LDA single point with optical matrix elements, in VASP, 6 runs (212 atoms): 1,325 to 3,003 s each on 32 vCPUs (AMD EPYC, Intel Xeon)."]}